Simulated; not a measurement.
{"formula": "RbBaSiO3(OH)", "space_group": "P2_1", "property": "refractive index and optical absorption", "method": {"name": "r²SCAN by independent particles, moved to HSE06's gap, without excitons, local fields, phonons or spin–orbit coupling", "program": "dft", "known_error": "In our tests on 54 crystals with direct gaps over 1.2 eV, it missed the refractive index measured below the gap by 3% on average, while Abbe numbers were about a quarter too high, and absorption near the edge was often only half the measured."}, "notes": ["The remaining notes are on the crystal's structure and ground state.", "The gap in r²SCAN is typically 20 to 30% too narrow, by our tests."], "structure": {"cell": {"a": 5.906, "b": 8.149, "c": 5.964, "beta": 117.98}, "sites": [["Rb", "2a", 0.1346, 0, 0.2888], ["Ba", "2a", 0.4839, 0.2553, 0.9937], ["H", "2a", 0.0153, 0.2835, 0.4504], ["Si", "2a", 0.1947, 0.5182, 0.3779], ["O", "2a", 0.0078, 0.1694, 0.6921], ["O", "2a", 0.0095, 0.3438, 0.3023], ["O", "2a", 0.3464, 0.5141, 0.2118], ["O", "2a", 0.3822, 0.5079, 0.6818]], "relaxed_in": "r²SCAN", "starting_structure": "a calculated one from the Materials Project"}, "values": {"refractive_index_at_long_wavelengths": 1.64, "electronic_permittivity": 2.68, "refractive_index_at_589_nm": 1.65, "birefringence_at_long_wavelengths": 0.01, "birefringence_at_589_nm": 0.01, "abbe_number": 60, "onset_of_direct_absorption_at_1_per_μm_eV": 6.43, "onset_above_band_gap_eV": 0.87, "onset_of_direct_absorption_at_10_per_μm_eV": 7.07, "direct_absorption_at_589_nm_per_μm": 0, "efficiency_of_an_ideal_solar_cell_0.5_μm_thick_by_direct_absorption_percent": 0.0}, "ground_state": {"method": "r²SCAN", "program": "dft", "energy_above_hull_meV_per_atom": 26, "magnetic_order": "none"}, "notes_on_the_results": {"notes": ["Every transition is moved up by 1.03 eV, which makes the least direct gap 5.56 eV, as in HSE06. That is also its band gap.", "The transition across r²SCAN's least direct gap, at Γ, is weak: its Kane energy 2|p|²/m is 0.01 eV, as a mean over polarisations. The first transition at that point whose mean Kane energy is 1 eV or more lies 1.11 eV higher.", "Direct absorption that is under 1 per μm, but can still matter in a thick piece, begins at the least direct gap of 5.56 eV.", "Some polarisation reaches 1 per μm at 6.37 eV, and at 6.56 eV all of them do, a spread of 0.20 eV. The first polarisation lies along b and the last nearly perpendicular to the bc plane, 90° apart.", "Up to 13 eV, the mean ε₂, smoothed by 0.1 eV, has a peak of 3.0 at 9.7 eV.", "The onsets share the error of HSE06's gap. In our tests on crystals other than halides to which it gave 4 to 6 eV, HSE06 missed 14 measured band gaps by 0.4 eV on average, nearly always too narrow, and 28 edges of absorption by as much, either way."]}, "run_times": {"this_property": ["HSE06 single point with band energies (16 atoms, 24 k-points, bands at 4 k-points): 11 s on 16 vCPUs (AMD EPYC).", "r²SCAN single point with independent-particle optics (16 atoms, 72 k-points, 36-point k-mesh for the optics, 111 bands, k·p interpolation between the k-points): 96 s on 4 vCPUs (Intel Xeon).", "r²SCAN single point with independent-particle optics (16 atoms, 72 k-points, 1 k-point for the optics, 43 empty bands): 36 s on 4 vCPUs (Intel Xeon).", "Together these used 12 vCPU-minutes."]}}